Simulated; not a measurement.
{"formula": "SrGeO3", "space_group": "Pm-3m", "property": "the electronic and static permittivities, Born charges and optical vibrations at Γ", "method": {"name": "the dielectric response, starting from the crystal as relaxed in r²SCAN0", "program": "our DFT code", "run_in": "r²SCAN0", "as_run": ["Our DFT code calculated the response to a field and the vibrations at Γ by perturbation theory in r²SCAN0, for the relaxed crystal."], "by_quantity": ["birefringence: r²SCAN0, of the electrons alone, at long wavelengths; in size", "refractive index: r²SCAN0, of the electrons alone, at long wavelengths"], "in_general": "Perturbation theory gives the electronic permittivity and, except in most magnets, the Born charges. Where it can't take the ground state's functional, another stands in. Harmonic vibrations give the ions' part. Against measurements, r²SCAN's electronic permittivity was typically 5% off (HSE06's 2%), at worst 31% high or 66% low, and the top frequency 3%. Across 120 crystals, r²SCAN's static permittivity was typically 4% off below 20, and 21% above. Our DFT code gives the electrons' response and force constants. A repeat uses VASP. Our own scripts take slopes where runs give only forces or Berry phases, impose symmetry and sum rules, find the modes, and apply Gonze and Lee's formulas."}, "notes": ["Our DFT code calculated the response to a field and the vibrations at Γ by perturbation theory in r²SCAN0, for the relaxed crystal."], "structure": {"cell": {"a": 3.772}, "sites": [["Sr", "1a", 0, 0, 0], ["Ge", "1b", 0.5, 0.5, 0.5], ["O", "3c", 0, 0.5, 0.5]], "relaxed_in": "r²SCAN0", "starting_structure": "a measured one from the Crystallography Open Database"}, "values": {"electronic_permittivity": 3.73, "static_permittivity": 17.9, "refractive_index": 1.93, "birefringence": 0, "lowest_optical_vibration_at_Γ_in_cm⁻¹": 190, "highest_vibration_at_Γ_without_the_longitudinal_shift_in_cm⁻¹": 657, "highest_vibration_at_Γ_with_the_longitudinal_shift_in_cm⁻¹": 786}, "notes_on_the_results": {"notes": ["Electronic permittivity ε∞, with the ions held: 3.73. Well below the gap and above the vibrations, the mean gives a refractive index of 1.930.", "Born charges in e, as means over directions: Sr +2.54, Ge +4.51, O −2.35 (principal values −3.42, −1.82 and −1.82).", "Static permittivity, with the ions free and the cell held: 17.9. Of the 14.2 that the ions add to the mean, 10.8 comes from the vibration at 297 cm⁻¹ (kinetic energy 65% O and 35% Ge) and 2.65 from that at 190 cm⁻¹ (58% Sr, 27% Ge and 15% O). The polar vibrations' mean frequency, weighted by what each adds and taken over inverse squares, is 268 cm⁻¹.", "Optical vibrations at Γ, without the longitudinal shift, in cm⁻¹: 190* (×3), 297* (×3), 320 (×3), 657* (×3). Those marked * are infrared-active. The lowest one's kinetic energy is 58% Sr, 27% Ge and 15% O, and the highest one's 97% O. With the field that a long polar wave brings, the highest frequency in any direction is 786 cm⁻¹, and that vibration's kinetic energy is 86% O and 13% Ge."]}, "run_times": {"this_calculation": ["Our DFT code, r²SCAN0 DFPT Γ-point phonons with their ground state (5 atoms, 256 k-points): 72 s on 16 vCPUs (AMD EPYC).", "Our DFT code, r²SCAN0 single point (5 atoms, 5×5×5 k-mesh): 6 s on 16 vCPUs (Intel Xeon).", "Our DFT code, r²SCAN0 DFPT permittivity and Born charges with their ground state, 2 runs (5 atoms): 37 s (500 k-points) and 38 s (5×5×5 k-mesh) on 16 vCPUs (AMD EPYC).", "Together these used 41 vCPU-minutes."]}}